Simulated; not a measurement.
{"formula": "Sc2GaVO6", "space_group": "R3", "property": "phonon spectrum", "method": {"name": "harmonic phonons by finite displacements in r²SCAN+U", "program": "The DFT code for the forces and phonopy 4.13 for the interpolation, with our own scripts for the force constants and sums", "known_error": "In our tests of r²SCAN on magnetic insulators, mostly with a U, the highest optical frequency at Γ, without any longitudinal shift, was typically 1% from the measured one and at worst 35% (17 crystals), and the entropy, which lacks the spins' part, up to 22% too low (4)."}, "notes": ["The force constants are from frozen waves at 8 distinct wavevectors, on a superlattice that is at least 10 Å across.", "Its magnetic state has less symmetry than its space group, as has any distortion that comes with it, which can split modes, and where it makes two kinds of one named point, the softer is listed.", "The LO–TO splitting is from Born charges and ε∞ found by perturbation theory with PBEsol+U, on the crystal as relaxed in PBEsol+U, with a U of 2.4 eV on V, so the longitudinal modes and the highest frequency are less sure than the rest.", "The optical frequencies at Γ are without the shift of the longitudinal modes.", "The sums over the modes are given whether or not the crystal survives to each temperature, and leave out anharmonicity, thermal expansion and the spins' part.", "An instability between the calculated wavevectors could be missed, as could a weak one to a uniform strain.", "The Debye temperature is that of a Debye spectrum with the same mean frequency, and can lie far from the usual one, which rests on the sound waves.", "The dispersion's lines are in the reciprocal axes of the conventional cell, and run from Γ up to the wave that doubles the primitive cell. A point with * is interpolated, which is least sure for the lowest branches, and can make a real mode imaginary. At ζ = 0 the longitudinal modes have their shift for that direction. The moments make some equivalent directions unlike. Each line is only one of those, and its indices don't say which.", "Wavevectors q are in the reciprocal axes of the conventional cell.", "The remaining notes are on the crystal's structure and ground state.", "In our tests on oxides, the gap in r²SCAN with a U missed measured ones by 0.5 eV on average, and was about as often too wide as too narrow.", "r²SCAN+U can choose the wrong magnetic order, or give one to a crystal that really has none."], "values": {"has_imaginary_modes": false, "highest_frequency_cm-1": 698, "optical_frequencies_at_gamma_cm-1": [180, 187, 192, 261, 262, 263, 277, 278, 290, 304, 304, 342, 343, 381, 392, 393, 418, 437, 437, 462, 508, 509, 524, 582, 583, 600, 668], "highest_longitudinal_frequency_at_gamma_cm-1": 698, "frequencies_at_zone_boundary_cm-1": {"q = (0, 0, 3/2)": [123, 123, 144, 144, 171, 192, 242, 245, 257, 291, 305, 305, 312, 312, 371, 371, 386, 390, 390, 417, 429, 429, 528, 528, 555, 555, 560, 577, 681, 692], "q = (0, 1/2, 1)": [127, 145, 158, 166, 184, 206, 219, 230, 251, 264, 273, 312, 320, 326, 352, 367, 380, 394, 416, 421, 443, 478, 492, 497, 510, 547, 602, 632, 648, 679], "q = (1/2, 0, 1/2)": [128, 136, 140, 144, 178, 200, 243, 255, 272, 289, 298, 313, 321, 327, 342, 359, 365, 395, 405, 418, 438, 448, 460, 496, 520, 532, 620, 635, 676, 682]}, "dispersion_cm-1": {"(ζ, 0, 0)": {"ζ = 0": [0, 0, 0, 186, 191, 207, 262, 263, 263, 277, 286, 290, 304, 321, 343, 355, 381, 392, 401, 418, 437, 462, 501, 508, 524, 582, 583, 600, 668, 698], "ζ = 3/4*": [104, 125, 157, 169, 185, 203, 224, 234, 261, 287, 297, 312, 317, 330, 346, 351, 375, 386, 400, 428, 454, 459, 484, 508, 523, 544, 596, 611, 675, 682], "ζ = 3/2": [127, 145, 158, 166, 184, 206, 219, 230, 251, 264, 273, 312, 320, 326, 352, 367, 380, 394, 416, 421, 443, 478, 492, 497, 510, 547, 602, 632, 648, 679]}, "(ζ, ζ, 0)": {"ζ = 0": [0, 0, 0, 182, 191, 208, 262, 263, 264, 277, 287, 290, 304, 321, 343, 355, 381, 392, 400, 418, 437, 462, 501, 508, 524, 582, 582, 600, 668, 698], "ζ = 1/3*": [127, 143, 150, 159, 169, 197, 222, 241, 268, 278, 291, 315, 329, 341, 355, 363, 377, 386, 407, 420, 434, 454, 479, 486, 517, 538, 618, 636, 666, 675], "ζ = 1/2": [127, 145, 158, 166, 184, 206, 219, 230, 251, 264, 273, 312, 320, 326, 352, 367, 380, 394, 416, 421, 443, 478, 492, 497, 510, 547, 602, 632, 648, 679]}, "(0, 0, ζ)": {"ζ = 0": [0, 0, 0, 180, 187, 194, 261, 262, 263, 277, 278, 304, 304, 342, 343, 369, 392, 393, 402, 419, 437, 437, 508, 509, 510, 582, 583, 598, 667, 681], "ζ = 3/4*": [72, 73, 132, 169, 184, 189, 232, 248, 250, 295, 296, 309, 314, 334, 344, 374, 384, 387, 388, 428, 429, 442, 513, 515, 533, 572, 573, 590, 675, 686], "ζ = 3/2": [123, 123, 144, 144, 171, 192, 242, 245, 257, 291, 305, 305, 312, 312, 371, 371, 386, 390, 390, 417, 429, 429, 528, 528, 555, 555, 560, 577, 681, 692]}}, "density_of_states": {"bin_width_cm-1": 40, "percent_of_modes": [0, 1, 2, 7, 7, 6, 8, 9, 10, 9, 7, 7, 6, 5, 2, 5, 5, 2]}, "mean_frequency_cm-1": 367, "mean_frequency_by_element_cm-1": {"Sc": 279, "Ga": 219, "V": 296, "O": 433}, "debye_temperature_of_the_mean_frequency_K": 704, "widest_gap_cm-1": 0, "zero_point_energy_meV_per_atom": 68.3, "vibrational_free_energy_meV_per_atom": {"50 K": 68, "100 K": 67, "200 K": 61, "298 K": 47, "600 K": -31, "1000 K": -190}, "vibrational_entropy_J_per_K_mol_atoms": {"50 K": 0.5, "100 K": 2.9, "200 K": 10.1, "298 K": 16.8, "600 K": 31.8, "1000 K": 44.0}, "isochoric_heat_capacity_J_per_K_mol_atoms": {"50 K": 1.5, "100 K": 6.2, "200 K": 14.6, "298 K": 19.0, "600 K": 23.2, "1000 K": 24.3}, "isochoric_specific_heat_at_298_K_J_per_g_K": 0.62, "mean_on_site_force_constant_N_per_m": {"Sc": 248, "Ga": 243, "V": 308, "O": 197}, "rms_displacement_along_one_axis_at_298_K_Å": {"Sc": 0.066, "Ga": 0.065, "V": 0.061, "O": 0.074}, "rms_displacement_along_one_axis_at_0_K_Å": {"Sc": 0.041, "Ga": 0.037, "V": 0.037, "O": 0.054}, "rms_displacement_by_axis_at_298_K_Å": {"Sc": {"c": 0.069, "perpendicular to c": 0.065}, "Ga": {"c": 0.067, "perpendicular to c": 0.064}, "V": {"c": 0.063, "perpendicular to c": 0.059}, "O": {"c": 0.079, "perpendicular to c": 0.072}}}, "structure": {"cell": {"a": 5.184, "c": 13.832}, "sites": [["Sc", "3a", 0, 0, 0], ["Sc", "3a", 0, 0, 0.4965], ["Ga", "3a", 0, 0, 0.2111], ["V", "3a", 0, 0, 0.7082], ["O", "9b", 0.0447, 0.3528, 0.2752], ["O", "9b", 0.0463, 0.6887, 0.7763]], "relaxed_in": "r²SCAN+U (U = 1 eV on V)", "starting_structure": "a calculated one from the Alexandria database"}, "ground_state": {"method": "r²SCAN+U", "program": "dft", "energy_above_hull_meV_per_atom": 52, "magnetic_order": "antiferromagnetic"}, "notes_on_the_results": {"notes": ["The zone's boundary is listed only where a wave doubles the cell. The softest mode there has 38% of its kinetic energy on Ga, 35% on Sc and 28% on O, and moves the atoms mostly perpendicular to c.", "The spectrum has no gap wider than 6 cm⁻¹.", "The forces are those of its calculated antiferromagnetic order at 0 K."]}, "run_times": {"this_property": ["r²SCAN+U single point, 280 runs (spin-polarised): from 21 s (20 atoms, 108 k-points) to 3.3 min (40 atoms, 54 k-points) on 16 vCPUs (Intel Xeon), summing to 6.0 h.", "PBEsol+U single point, 4 runs (20 atoms, spin-polarised): from 21 s (24 k-points, light settings) to 42 s (48 k-points) on 4 vCPUs (Intel Xeon), summing to 1.9 min.", "PBEsol+U single point (20 atoms, 192 k-points, spin-polarised): 48 s on 16 vCPUs (Intel Xeon).", "PBEsol+U search for the lowest filling of the orbitals, 2 runs (20 atoms, 12 k-points, spin-polarised, light settings): 17 to 65 s each on 4 vCPUs (Intel Xeon).", "PBEsol+U relaxation (20 atoms, 48 k-points, spin-polarised, 6 steps): 30 s on 16 vCPUs (Intel Xeon).", "PBEsol+U single point with band energies, 2 runs (20 atoms, 192 k-points, spin-polarised): 44 s (bands at 31 k-points) and 99 s (bands at 133 k-points) on 16 vCPUs (Intel Xeon).", "PBEsol+U DFPT permittivity and Born charges with their ground state (20 atoms, 72 k-points, further k-points of its own for the field's response, spin-polarised): 3.4 min on 16 vCPUs (Intel Xeon).", "phonopy, phonon spectrum and thermal properties from given force constants (10 atoms): 5 s on 4 vCPUs (Intel Xeon).", "phonopy, phonon density of states from given force constants (10 atoms): 3 s on 4 vCPUs (Intel Xeon).", "phonopy, phonon dispersion from given force constants (10 atoms): 1 s on 4 vCPUs (Intel Xeon).", "Together these used 99 vCPU-hours."]}}